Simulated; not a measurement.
{"material": "amorphous La₀.₆Ca₀.₄O₁.₃ on Ge", "family": "amorphous insulators on silicon, germanium and other cubic channels", "design": {"channel": "Ge", "host": "La", "guest": "Ca", "share": 0.4, "nitrogen": 0}, "what": "one cell of amorphous La₀.₆Ca₀.₄O₁.₃", "formula": "Ca17La26O56", "method": "Quenched from the melt with the learned potential PET-MAD, which also gave the vibrations, and relaxed with its cell in r²SCAN (our DFT code). The gap with vibrations is from one snapshot, so its difference from the gap at rest is noisy. A gap is at Γ. It passes over one filled level for every 20 anions, and up to as many empty ones that are spread over fewer than ten atoms. The optical permittivity is from r²SCAN in VASP.", "check_against_measurements": {"summary": "This method failed its check, against internal photoemission from one group on 12 channels and photoemission from seven groups on silicon. Between channels, a change in the insulator's conduction edge over the channel's valence edge was 0.68 eV off (root mean square), where 0.5 was allowed and predicting no change gives 0.70. A change of insulator was 0.69 eV off for electrons, against 0.64, and 0.87 for holes, against 0.92. Without silica, both were about twice as far off as predicting no change. Against internal photoemission, the conduction edges of insulators other than silica lay 0.5 eV too low on silicon, on average, and 0.5 eV too high on germanium. Barriers for holes were 0.7 eV too high on average, and Al₂O₃'s and HfO₂'s on silicon 0.9 to 2.3 eV too high. Nine of the alloy channels weren't compared, SiGe among them. The channel's gap, which the barrier for electrons subtracts, is unchecked, as are the density, the permittivity and the bonds.", "properties": {}}, "caveats": ["By our own rule, a cell is partly crystallised if its cations' strongest Bragg peak is over half a perfect crystal's. Glassy ones have 0.15 to 0.4 of it, and some lie between.", "The hybrid's gaps of these glasses can miss those of real films by about 2 eV either way. Silica's is 9.9 eV against a measured 8.9 (Afanas'ev and Stesmans, 2000)."], "quench_ps": 13.8, "partly_crystallised": false, "density_g_cm3": 4.695, "optical_permittivity_zz": 3.659, "gap_ev": {"r2scan": 3.422, "hse06": 4.391, "dielectric_dependent_pbe0": 5.317, "dielectric_dependent_pbe0_with_vibrations": 4.997}, "cations": {"Ca": {"anions_around": 5.0, "median_bond_angstrom": 2.313}, "La": {"anions_around": 5.731, "median_bond_angstrom": 2.432}}, "largest_force_left_ev_angstrom": 0.265, "structure_from_learned_potential": {"lattice_angstrom": [[12.408, 0.0, 0.0], [0.0, 12.408, 0.0], [0.0, 0.0, 12.408]], "sites_fractional": [["Ca", 0.868, 0.6961, 0.2592], ["O", 0.1719, 0.6686, 0.5955], ["O", 0.1763, 0.2141, 0.8952], ["La", 0.9135, 0.0879, 0.6175], ["Ca", 0.777, 0.4502, 0.3189], ["La", 0.627, 0.3069, 0.871], ["La", 0.3905, 0.3933, 0.7959], ["La", 0.1406, 0.3122, 0.6362], ["O", 0.1445, 0.5168, 0.0231], ["O", 0.9669, 0.2566, 0.5707], ["O", 0.6241, 0.0991, 0.2368], ["La", 0.2842, 0.5579, 0.1425], ["O", 0.9348, 0.5571, 0.3727], ["La", 0.4309, 0.8276, 0.1857], ["O", 0.5386, 0.334, 0.6879], ["La", 0.4544, 0.8929, 0.4857], ["La", 0.2297, 0.0919, 0.143], ["O", 0.9547, 0.6605, 0.8693], ["Ca", 0.4572, 0.2072, 0.5774], ["La", 0.9498, 0.9309, 0.094], ["O", 0.7009, 0.6352, 0.6311], ["O", 0.2589, 0.7544, 0.0947], ["La", 0.0805, 0.6939, 0.0093], ["O", 0.4674, 0.635, 0.1992], ["La", 0.7374, 0.2344, 0.1562], ["Ca", 0.4597, 0.1255, 0.3148], ["La", 0.1747, 0.8178, 0.2805], ["O", 0.7898, 0.7611, 0.4252], ["La", 0.2078, 0.0412, 0.4728], ["Ca", 0.9626, 0.3828, 0.4387], ["Ca", 0.628, 0.6257, 0.8044], ["O", 0.3464, 0.7857, 0.3753], ["La", 0.5968, 0.4871, 0.589], ["O", 0.0655, 0.8718, 0.9432], ["Ca", 0.5001, 0.4053, 0.3245], ["Ca", 0.621, 0.6814, 0.3397], ["O", 0.7277, 0.4626, 0.7941], ["Ca", 0.1055, 0.5755, 0.4459], ["O", 0.2029, 0.4398, 0.7659], ["O", 0.3136, 0.0207, 0.9809], ["Ca", 0.2654, 0.3168, 0.3647], ["O", 0.5605, 0.8503, 0.318], ["O", 0.7422, 0.3813, 0.0173], ["O", 0.446, 0.1982, 0.8703], ["O", 0.1486, 0.3975, 0.4747], ["La", 0.6914, 0.8214, 0.6253], ["La", 0.8523, 0.3683, 0.6823], ["O", 0.9194, 0.8801, 0.6463], ["O", 0.887, 0.0361, 0.4233], ["O", 0.5277, 0.552, 0.4305], ["La", 0.1264, 0.8532, 0.6575], ["La", 0.9772, 0.1389, 0.2931], ["La", 0.84, 0.5128, 0.9336], ["O", 0.3865, 0.0664, 0.478], ["O", 0.0149, 0.7582, 0.1682], ["La", 0.079, 0.5773, 0.7416], ["Ca", 0.833, 0.1184, 0.9279], ["O", 0.7085, 0.795, 0.812], ["O", 0.4617, 0.5572, 0.7249], ["O", 0.6915, 0.631, 0.9773], ["O", 0.9678, 0.4204, 0.8251], ["O", 0.1981, 0.6288, 0.2956], ["O", 0.1085, 0.8753, 0.4583], ["O", 0.8265, 0.1874, 0.7556], ["O", 0.8795, 0.2976, 0.2955], ["O", 0.6393, 0.3765, 0.2239], ["La", 0.6021, 0.5163, 0.0965], ["O", 0.3161, 0.9696, 0.247], ["Ca", 0.1136, 0.3741, 0.9201], ["Ca", 0.9302, 0.8688, 0.463], ["O", 0.7692, 0.4334, 0.5096], ["Ca", 0.2521, 0.8575, 0.9454], ["O", 0.437, 0.2761, 0.4185], ["Ca", 0.8445, 0.6032, 0.5241], ["O", 0.9805, 0.5045, 0.6048], ["O", 0.3368, 0.4483, 0.2716], ["O", 0.7911, 0.8574, 0.1768], ["La", 0.7088, 0.9593, 0.3292], ["O", 0.2183, 0.7353, 0.8113], ["O", 0.7246, 0.5949, 0.2241], ["La", 0.4955, 0.0931, 0.0297], ["O", 0.1616, 0.1704, 0.3373], ["O", 0.507, 0.4335, 0.9427], ["O", 0.3052, 0.2418, 0.6677], ["O", 0.3882, 0.1765, 0.1597], ["La", 0.3502, 0.7012, 0.6801], ["O", 0.5089, 0.7804, 0.625], ["O", 0.0819, 0.989, 0.2147], ["Ca", 0.3653, 0.6123, 0.3734], ["O", 0.53, 0.9034, 0.0435], ["O", 0.6681, 0.1626, 0.9869], ["Ca", 0.8945, 0.8286, 0.8247], ["O", 0.8288, 0.9431, 0.9449], ["O", 0.8983, 0.1224, 0.113], ["La", 0.6914, 0.8267, 0.0051], ["O", 0.637, 0.9614, 0.5075], ["O", 0.2932, 0.8984, 0.6271], ["La", 0.2867, 0.1132, 0.8143], ["O", 0.1027, 0.0621, 0.6329]]}, "structure_after_r2scan": {"lattice_angstrom": [[12.756, -0.103, -0.278], [-0.103, 12.834, -0.042], [-0.278, -0.042, 11.218]], "sites_fractional": [["Ca", 0.8644, 0.6996, 0.2397], ["O", 0.1546, 0.6623, 0.6087], ["O", 0.1512, 0.1968, 0.9981], ["La", 0.9125, 0.087, 0.6196], ["Ca", 0.7929, 0.4532, 0.2195], ["La", 0.6435, 0.3534, 0.9074], ["La", 0.3827, 0.3822, 0.8007], ["La", 0.1217, 0.2932, 0.6183], ["O", 0.151, 0.5395, 0.9874], ["O", 0.9512, 0.2457, 0.5332], ["O", 0.6145, 0.0727, 0.2519], ["La", 0.2759, 0.5686, 0.1379], ["O", 0.9291, 0.5499, 0.3338], ["La", 0.4344, 0.8413, 0.1798], ["O", 0.5441, 0.3244, 0.7225], ["La", 0.489, 0.8797, 0.5371], ["La", 0.2307, 0.0957, 0.1587], ["O", 0.9858, 0.6799, 0.8441], ["Ca", 0.4566, 0.1903, 0.6279], ["La", 0.9469, 0.937, 0.0907], ["O", 0.6654, 0.6495, 0.5596], ["O", 0.2693, 0.7712, 0.1182], ["La", 0.1222, 0.7384, 0.9878], ["O", 0.4516, 0.6538, 0.2018], ["La", 0.7256, 0.2066, 0.195], ["Ca", 0.4688, 0.1085, 0.3465], ["La", 0.184, 0.8208, 0.293], ["O", 0.8353, 0.7728, 0.419], ["La", 0.2363, 0.0514, 0.5107], ["Ca", 0.946, 0.3888, 0.4178], ["Ca", 0.5962, 0.6391, 0.753], ["O", 0.3912, 0.7306, 0.4859], ["La", 0.5873, 0.4292, 0.5513], ["O", 0.0554, 0.8939, 0.9176], ["Ca", 0.4804, 0.3524, 0.2623], ["Ca", 0.5942, 0.6655, 0.3704], ["O", 0.7177, 0.4794, 0.7616], ["Ca", 0.0932, 0.5714, 0.4383], ["O", 0.1891, 0.384, 0.7903], ["O", 0.3149, 0.0227, 0.9868], ["Ca", 0.2786, 0.3146, 0.3971], ["O", 0.561, 0.8399, 0.338], ["O", 0.7572, 0.4738, 0.0263], ["O", 0.3982, 0.194, 0.8468], ["O", 0.1375, 0.401, 0.4597], ["La", 0.7582, 0.805, 0.6015], ["La", 0.8496, 0.3645, 0.6793], ["O", 0.9387, 0.8904, 0.6344], ["O", 0.8829, 0.0334, 0.4077], ["O", 0.5236, 0.5016, 0.3837], ["La", 0.1299, 0.8461, 0.6906], ["La", 0.987, 0.1509, 0.302], ["La", 0.8252, 0.5773, 0.89], ["O", 0.4209, 0.0431, 0.524], ["O", 0.0233, 0.7787, 0.1727], ["La", 0.0811, 0.5496, 0.7563], ["Ca", 0.8105, 0.1186, 0.9285], ["O", 0.7572, 0.7423, 0.799], ["O", 0.4423, 0.5272, 0.6807], ["O", 0.6282, 0.6612, 0.9583], ["O", 0.9531, 0.4347, 0.8437], ["O", 0.2083, 0.6371, 0.3097], ["O", 0.1409, 0.8904, 0.4865], ["O", 0.8366, 0.1946, 0.7557], ["O", 0.8826, 0.2976, 0.2605], ["O", 0.6369, 0.358, 0.1793], ["La", 0.5819, 0.5538, 0.1041], ["O", 0.3241, 0.9567, 0.2867], ["Ca", 0.0948, 0.3657, 0.9578], ["Ca", 0.9696, 0.8865, 0.4341], ["O", 0.7648, 0.4153, 0.4957], ["Ca", 0.3713, 0.8803, 0.8645], ["O", 0.4769, 0.2728, 0.4432], ["Ca", 0.8243, 0.5811, 0.4875], ["O", 0.9661, 0.4978, 0.5958], ["O", 0.3236, 0.4352, 0.2577], ["O", 0.7849, 0.8477, 0.1497], ["La", 0.7146, 0.938, 0.3239], ["O", 0.2457, 0.7524, 0.8291], ["O", 0.7114, 0.607, 0.247], ["La", 0.4815, 0.1107, 0.0164], ["O", 0.1799, 0.1718, 0.3512], ["O", 0.4911, 0.4314, 0.9609], ["O", 0.286, 0.2303, 0.5984], ["O", 0.4021, 0.1821, 0.1789], ["La", 0.3394, 0.6736, 0.6668], ["O", 0.4809, 0.7897, 0.7287], ["O", 0.0758, 0.9961, 0.2313], ["Ca", 0.3721, 0.5807, 0.382], ["O", 0.5151, 0.9175, 0.008], ["O", 0.6612, 0.1842, 0.9901], ["Ca", 0.9104, 0.8382, 0.8207], ["O", 0.8124, 0.9495, 0.9134], ["O", 0.8741, 0.1026, 0.1275], ["La", 0.6759, 0.8376, 0.9697], ["O", 0.6679, 0.9398, 0.5354], ["O", 0.2704, 0.9602, 0.7153], ["La", 0.229, 0.1164, 0.8359], ["O", 0.0947, 0.1027, 0.653]]}, "run_times": ["r²SCAN and HSE06 on the channel's crystal in our DFT code (8 atoms): 44 s on 16 vCPUs (Intel Xeon).", "melt, quench and vibrations of the glass with PET-MAD, 6 runs (99 atoms): 762 to 4,415 s each on 4 vCPUs (AMD EPYC, Intel Xeon).", "r²SCAN relaxation of the glass in our DFT code, 6 runs (99 atoms): 246 to 858 s each on 16 vCPUs (AMD EPYC, Intel Xeon).", "levels of the glass in our DFT code, once with HSE06 and twice with dielectric-dependent PBE0, 6 runs (99 atoms): 327 to 1,084 s each on 16 vCPUs (AMD EPYC, Intel Xeon).", "melt and quench of the insulator on the channel with PET-MAD, 10 runs (219 atoms): 725 to 1,985 s each on 16 vCPUs (AMD EPYC, Intel Xeon).", "r²SCAN relaxation of the stack in our DFT code, 10 runs (219 atoms): 311 to 862 s each on 16 vCPUs (AMD EPYC, Intel Xeon)."]}